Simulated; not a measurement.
{"formula": "AgCu2TeS", "space_group": "P2_1/m", "property": "orbital make-up of the electronic states", "method": {"name": "r²SCAN, with Löwdin's projections of the states", "program": "our DFT code", "known_error": "In our tests on 61 crystals, our DFT code and VASP agreed within 0.05 eV on a centre and 1 point on a share nine times in ten, but another choice of orbitals often changes a share by 10 to 60% of itself, and typically moves a centre by 0.1 eV, or by 0.3 for an early metal's d and 0.7 for a metal's p."}, "notes": ["Our DFT code projects the states on free atoms' orbitals, made orthogonal by Löwdin's method, and our own script averages over energy, so counts and shares are approximate.", "A shell's centre is the mean energy of the middle 80% of its filled states, over all its element's atoms, and its marks are the means around their 10% and 90% points. Its count includes its share of the bonds, so a formally empty shell has one too.", "Energies are from the Fermi level, and states are counted down to −12 eV, or −17 for Te 5s, Te 5p and S 3p. A shell may have gaps between its marks, so its centre is a mean and needn't be a level. Weight in a distant band can pull a mark far out, and the centre too.", "Densities of states are of both spins, and are converged to about 5%, except beside narrow peaks and in dips. Those at the Fermi level are averaged over about 0.1 eV, so beside a steep edge they take in its tail.", "The rest of the states lies in shells that aren't named, such as most elements' outer s, or in no orbital, as between the atoms. Most metals' empty p shells aren't projected on, so their neighbours' counts and shares take in part of that weight.", "These states are calculated without spin–orbit coupling, which would split Te 5p."], "structure": {"cell": {"a": 6.098, "b": 3.982, "c": 7.896, "beta": 91.88}, "sites": [["Ag", "2e", 0.1434, 0.25, 0.3661], ["Cu", "2e", 0.4934, 0.25, 0.6232], ["Cu", "2e", 0.5001, 0.25, 0.1427], ["Te", "2e", 0.7765, 0.25, 0.8975], ["S", "2e", 0.7246, 0.25, 0.3821]], "relaxed_in": "r²SCAN", "starting_structure": "a calculated one from the Alexandria database"}, "values": {"filled_shells": {"Ag 4d": {"electrons_per_atom": 9.8, "centre_eV": -4.23, "lower_mark_eV": -5.4, "upper_mark_eV": -2.7}, "Cu 3d": {"electrons_per_atom": 9.7, "centre_eV": -2.66, "lower_mark_eV": -4.2, "upper_mark_eV": -1.3}, "Te 5s": {"electrons_per_atom": 1.9, "centre_eV": -11.58, "lower_mark_eV": -12.3, "upper_mark_eV": -6.4}, "Te 5p": {"electrons_per_atom": 4.6, "centre_eV": -3.19, "lower_mark_eV": -5.7, "upper_mark_eV": -0.5}, "S 3p": {"electrons_per_atom": 4.9, "centre_eV": -4.06, "lower_mark_eV": -6.3, "upper_mark_eV": -0.7}}, "states_at_the_fermi_level_per_eV_per_atom": 0.49, "mean_states_per_eV_per_atom_in_ranges_from_the_fermi_level": {"−1.5 to 0 eV": 0.79, "−0.3 to 0 eV": 0.48, "0 to 0.3 eV": 0.45, "0 to 1.5 eV": 0.13}, "shares_at_the_fermi_level_percent": {"Te 5p": 38, "Cu 3d": 28, "S 3p": 23, "Ag 4d": 5, "the rest": 5}, "states_at_the_fermi_level_per_eV_per_atom_of_its_element": {"Ag 4d": 0.13, "Cu 3d": 0.34, "Te 5s": 0.011, "Te 5p": 0.94, "S 3p": 0.57}}, "ground_state": {"method": "r²SCAN", "program": "our DFT code", "energy_above_hull_meV_per_atom": 65, "magnetic_order": "none"}, "notes_on_the_results": {"notes": ["Within 1.5 eV of the Fermi level the density of states, per eV and atom and averaged over about 0.1 eV, is highest (1.10) at −1.35 eV. It stays above half of that from −1.68 to −0.33 eV, which reaches beyond those 1.5 eV. Unaveraged, it is under 0.002, as in a gap or a very light band, from about +0.98 to +1.38 eV."]}, "run_times": {"this_property": ["Our DFT code, r²SCAN single point with density of states (10 atoms, 270 k-points, 1,683-point k-mesh for the density of states): 40 s on 16 vCPUs (AMD EPYC)."]}}